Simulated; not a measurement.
{"formula": "Ba2AuInTe5", "space_group": "Cmc2_1", "property": "orbital make-up of the electronic states", "method": {"name": "r²SCAN+rVV10, with Löwdin's projections of the states", "program": "our DFT code", "known_error": "In our tests on 61 crystals, our DFT code and VASP agreed within 0.05 eV on a centre and 1 point on a share nine times in ten, but another choice of orbitals often changes a share by 10 to 60% of itself, and typically moves a centre by 0.1 eV, or by 0.3 for an early metal's d and 0.7 for a metal's p."}, "notes": ["Our DFT code projects the states on free atoms' orbitals, made orthogonal by Löwdin's method, and our own script averages over energy, so counts and shares are approximate.", "A shell's centre is the mean energy of the middle 80% of its filled states, over all its element's atoms, and its marks are the means around their 10% and 90% points. Its count includes its share of the bonds, so a formally empty shell has one too.", "Energies are from the Fermi level, and states are counted down to −12 eV, or −17 for Ba 5p, In 5s, In 5p, Te 5s and Te 5p. A shell may have gaps between its marks, so its centre is a mean and needn't be a level. Weight in a distant band can pull a mark far out, and the centre too.", "Densities of states are of both spins, and are converged to about 5%, except beside narrow peaks and in dips. Those at the Fermi level are averaged over about 0.1 eV, so beside a steep edge they take in its tail.", "The rest of the states lies in shells that aren't named, such as most elements' outer s, or in no orbital, as between the atoms. Most metals' empty p shells aren't projected on, so their neighbours' counts and shares take in part of that weight.", "The empty d shell of Ba is projected on for the shares, and not for the counts.", "The d shell of Ba is wide enough to take in part of the neighbours' states, so its weight at the Fermi level can be too high.", "These states are calculated without spin–orbit coupling, which would split Au 5d, Ba 5p, In 5p and Te 5p."], "caution": "The crystal's structure or ground state is in some doubt; see the notes after the results.", "structure": {"cell": {"a": 4.464, "b": 22.436, "c": 12.755}, "sites": [["Ba", "4a", 0, 0.0548, 0], ["Ba", "4a", 0, 0.1706, 0.3538], ["Au", "4a", 0, 0.1966, 0.7987], ["In", "4a", 0, 0.4119, 0.1466], ["Te", "4a", 0, 0.0301, 0.7331], ["Te", "4a", 0, 0.2876, 0.1639], ["Te", "4a", 0, 0.3213, 0.4403], ["Te", "4a", 0, 0.3696, 0.6578], ["Te", "4a", 0, 0.4384, 0.9336]], "relaxed_in": "r²SCAN+rVV10", "starting_structure": "a calculated one from the Alexandria database"}, "values": {"filled_shells": {"Ba 5p": {"electrons_per_atom": 6.0, "centre_eV": -14.12, "lower_mark_eV": -14.4, "upper_mark_eV": -13.3}, "Au 5d": {"electrons_per_atom": 9.7, "centre_eV": -4.62, "lower_mark_eV": -5.6, "upper_mark_eV": -3.2}, "In 5s": {"electrons_per_atom": 1.1, "centre_eV": -6.86, "lower_mark_eV": -12.0, "upper_mark_eV": -4.2}, "In 5p": {"electrons_per_atom": 1.8, "centre_eV": null, "lower_mark_eV": null, "upper_mark_eV": -2.2}, "Te 5s": {"electrons_per_atom": 1.8, "centre_eV": -11.43, "lower_mark_eV": -12.8, "upper_mark_eV": -8.4}, "Te 5p": {"electrons_per_atom": 4.7, "centre_eV": -2.89, "lower_mark_eV": -5.5, "upper_mark_eV": -1.5}}, "states_at_the_fermi_level_per_eV_per_atom": 0.19, "mean_states_per_eV_per_atom_in_ranges_from_the_fermi_level": {"−1.5 to 0 eV": 0.2, "−0.3 to 0 eV": 0.13, "0 to 0.3 eV": 0.27, "0 to 1.5 eV": 0.38}, "shares_at_the_fermi_level_percent": {"Te 5p": 67, "Au 5d": 10, "Ba 5d": 9, "Te 5s": 3, "In 5s": 2, "In 5p": 1, "the rest": 9}, "states_at_the_fermi_level_per_eV_per_atom_of_its_element": {"Ba 5d": 0.074, "Au 5d": 0.17, "In 5s": 0.032, "In 5p": 0.018, "Te 5s": 0.009, "Te 5p": 0.22}}, "ground_state": {"method": "r²SCAN+rVV10", "program": "our DFT code", "energy_above_hull_meV_per_atom": 108, "magnetic_order": "none"}, "notes_on_the_results": {"notes": ["Part of In 5p lies far down, among the s bands, which pull its lower mark down to −11.8 eV, and can pull its centre too, which comes out at −5.37 eV, so neither is given as a value.", "Within 1.5 eV of the Fermi level the density of states, per eV and atom and averaged over about 0.1 eV, is highest (1.00) at the lower end of that range. Within 1.5 eV of the Fermi level it is lowest (0.074) at −0.70 eV.", "The remaining notes are on the crystal's structure and ground state.", "The ground state's bands, in r²SCAN+rVV10, touch or overlap only slightly, and that functional can close a real gap."]}, "run_times": {"this_property": ["Our DFT code, r²SCAN+rVV10 single point with density of states, 2 runs (18 atoms, 192 k-points, 1,350-point k-mesh for the density of states): 5.3 to 6.6 min each on 16 vCPUs (AMD EPYC).", "Of these, the runs added for the analysis of the shells (methods run: r²SCAN+rVV10) used 1.8 vCPU-hours.", "Of these, the runs added for the analysis of the Fermi level (methods run: r²SCAN+rVV10) used 85 vCPU-minutes.", "A calculation may also rest on runs that weren't added for it."]}}